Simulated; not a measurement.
{"formula": "Hf3SiO8", "space_group": "I-42m", "property": "point defect", "of": {"defect": "Hf on Si's site"}, "method": {"name": "r²SCAN supercell at one k-point, searched from several starting structures in PBEsol, relaxed in VASP, given its energies by single points in our DFT code, corrected for its size, and set against HSE06's band edges", "program": "VASP 6.6.1 for the supercells' structures, with our DFT code for their energies, our DFT code for the band edges and the permittivity, and pydefect 0.10.1 for the correction", "known_error": "This sort of defect wasn't checked systematically, but donors' levels deeper than 0.1 eV were 0.4 eV from measured ones on average, and anion vacancies' 0.6 eV; formation energies were 0.5 eV off for Schottky and Frenkel pairs, nearly all in halides, and a like calculation of neutral oxygen vacancies was 0.8 eV off. All those tests but the oxygen vacancies' had VASP's energies for the supercells, and not our DFT code's. The cells weren't relaxed again in our DFT code, which would usually change the energies only slightly."}, "notes": ["Charges from +4 to −2 were calculated, in a supercell of 96 atoms whose images lie 9.9 Å apart. There, at one mean-value k-point, away from Γ, VASP relaxed 19 defect structures with PBEsol, and then, with r²SCAN, the best at each charge that the defect held. A relaxation stops, often at its first step in the second functional, once it is predicted to gain under 4 meV more in the first or 8 meV in the second, and that gain is counted. One that runs out of steps may have up to 50 meV left. The size correction (after Kumagai and Oba) uses a static permittivity of 15 to 22 by axis.", "Where Hf has a partly filled d or f shell, its levels are less sure, since r²SCAN misplaces such a shell.", "The remaining notes are on the crystal's structure and ground state.", "The gap in r²SCAN is typically 20 to 30% too narrow, by our tests."], "caution": "Some of these results are doubtful; see the notes after them.", "values": {"host_band_gap_eV": 6.32, "stable_charges": [0], "further_charges_may_be_stable": true, "transition_levels": [], "formation_energy_with_fermi_level_at_valence_band_top_eV": {"0": 0.55}, "formation_energy_with_fermi_level_in_mid_gap_eV": 0.55, "growth_for_these_energies": {"favours_the_defect": "most", "chemical_potentials_from_elements_at_0_K_eV": {"Hf": -9.21, "Si": -7.1}, "in_equilibrium_with": ["the phases into which the crystal would decompose, in its place", "solid HfO₂ from the Materials Project"]}}, "structure": {"cell": {"a": 4.934, "c": 10.405}, "sites": [["Hf", "2a", 0, 0, 0], ["Hf", "4d", 0, 0.5, 0.25], ["Si", "2b", 0, 0, 0.5], ["O", "8i", 0.19, 0.19, 0.1614], ["O", "8i", 0.2026, 0.2026, 0.4162]], "relaxed_in": "r²SCAN", "starting_structure": "an ordered model of a disordered alloy, made by putting other elements into a structure from the Materials Project or the Crystallography Open Database and relaxing it with the learned potential PET-OMat"}, "ground_state": {"method": "r²SCAN", "program": "our DFT code", "energy_above_hull_meV_per_atom": 58, "magnetic_order": "none"}, "notes_on_the_results": {"notes": ["Aligned by the mean electrostatic potential, HSE06's valence-band top lies 0.74 eV below r²SCAN's, and its conduction-band bottom 0.46 eV above r²SCAN's, whose gap is 5.11 eV with the supercell's settings. These values leave out spin–orbit coupling, which hardly changes the ground state's gap. Unless it is said below, a deep level stays put while those edges move, so its depth changes by that edge's shift.", "The formation energies and levels are from single points in our DFT code with r²SCAN, at the same k-point, on the structures that VASP relaxed: the perfect cell's and the defect's at charges of +2, 0 and −2, and also as the trapped hole distorts it. The elements' energies are our DFT code's too, as the chemical potentials are. The structures, the spins, the orbitals that decide which states count and the relaxation that follows a capture are VASP's. So are r²SCAN's own gap and band edges above, and the energy by which the perfect crystal traps a carrier, which therefore compares only roughly with the energies here.", "The charges' crossing (+2/0) lies 0.29 eV above the valence-band top.", "At a charge of 0, it has 4 O at 1.97 Å, where Si had 4 O at 1.66 Å. At a charge of +2, it has 6 O at 1.91 to 2.16 Å, where Si had 4 O at 1.66 Å, and lies 0.4 Å off the site, and 2 O atoms have moved 0.8 Å off their sites. At a charge of −2, it has 6 O at 1.98 to 2.38 Å, where Si had 4 O at 1.66 Å. At a charge of +1 the defect has the localised hole. 54% of its orbital is on one O, with 22% on another O nearby. The first O's 3 bonds to Hf, of 1.98 to 2.15 Å, lengthen by between 0.07 and 0.13 Å. Farther out, one O at 2.68 Å moves most, by 0.25 Å inwards.", "These energies put the crystal 58 meV per atom above its competing phases of other formulas, so it is taken as level with them, which narrows the chemical potentials' range or fixes them.", "The following capture's numbers are only for information, and aren't settled, since the energy of one of its two charges isn't. At a charge of +1 the defect can capture an electron from the conduction-band bottom, which frees 5.74 eV. The atoms then move, by 4.6 amu^½ Å in mass-weighted distance, and give 1.16 eV to phonons, so the emission peaks at 4.58 eV. Of that relaxation, 0.32 eV is the correction for the cell's size, mostly for the ions' polarisation beyond it. The motion and its forces are only those within the cell. By the forces that set off that motion, the phonons' mean energy is 57 meV, and so the Huang–Rhys factor is 20. That makes the band 0.60 eV wide at half its height in the cold, and 0.68 eV at 300 K. The two states' parabolas cross 4.5 eV up, which is the classical barrier to capture without light. Any error in HSE06's gap passes into these energies.", "These further numbers aren't settled. With a calculated band mass of 2.3 free-electron masses, a hydrogen-like model would bind the hole at a charge of −1 by roughly 0.33 eV, though it doesn't hold for so tight an orbit.", "At a charge of −2, but for the move of the conduction-band bottom to HSE06's, electrons are bound hardly more deeply than in the perfect crystal, if at all, and may lie on the host. So that charge isn't counted. A hole traps itself beside it by 0.59 eV, and in the perfect crystal by 0.67 eV, both by VASP, so the defect hardly binds it, and the energy and levels at a charge of +1 aren't counted. Whether a charge more positive than 0 is stable isn't known, since that turns on an energy that this method can't give. Whether a charge more negative than 0 is stable isn't known, since that turns on an energy that this method can't give.", "These numbers aren't settled, and are only for information. With the Fermi level at the valence-band top, the formation energy came out at −0.03 eV at a charge of +2, −0.03 eV at +1 and 12.37 eV at −2. A localised carrier's energy is from an orbital of the distorted cell without it, and moves with its band edge from r²SCAN to HSE06. Counted from the valence-band top, the runs put the level (+2/+1) at 0.01 eV, the level (+1/0) at 0.58 eV and the level (0/−2) at 5.91 eV.", "O₂ is taken as no richer than at 1000 K and 1 bar, and all else is at 0 K. No growth is in equilibrium with so unstable a crystal. Its own atoms' chemical potentials are on average 0.06 eV higher than those that are used, and one element's may be several times that, which would shift the formation energies, but not the levels.", "An electron that might trap itself beside it wasn't sought. This Hf has no valence electron left to give once the defect's charge is 0, so at +2 the further holes are on the host's atoms, some of which may have formed a new bond. Only the nearest neighbours are listed, so longer bonds may be left out. HSE06 often makes so wide a gap too narrow, by a few tenths of an eV or, in the widest, by over 2 eV, so levels may lie further from one edge or both than is given, and one just inside the true gap may be missed. The edges' error also passes into the formation energies of charged states, and of those with a shallow or localised carrier."]}, "run_times": {"this_property": ["Our DFT code, HSE06 single point with band energies (12 atoms, 75 k-points, bands at 5 k-points): 48 s on 16 vCPUs (AMD EPYC).", "Our DFT code, r²SCAN single point with band energies, 2 runs (12 atoms, 147 k-points): 10 s (bands at 4 k-points) and 24 s (bands at 18 k-points) on 4 vCPUs.", "Our DFT code, r²SCAN DFPT Γ-point phonons, permittivity and Born charges with their ground state (12 atoms, 75 k-points, further k-points of its own for the field's response): 17 s on 16 vCPUs (AMD EPYC).", "pydefect, finite-size charge corrections, 24 runs: 2 to 5 s each on 4 vCPUs, summing to 58 s.", "Our DFT code, r²SCAN single point, 5 runs (96 atoms, 1 k-point): from 55 s to 97 s (charged cell) on 4 vCPUs (Intel Xeon), summing to 6.8 min.", "Its runs, timed or not, include those on the perfect crystal, and any on an element, but not those behind its hull of competing phases."]}}